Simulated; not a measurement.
{"formula": "In4CrCl7", "space_group": "C2/m", "property": "electric field gradients and quadrupole couplings", "method": {"name": "r²SCAN+U+rVV10 (U = 1 eV on Cr)", "program": "dft", "known_error": "In our tests on 74 crystals, none a known magnet or with a U, 83 quadrupole couplings lay typically 10% from the measured ones, but small ones can be far off, and in four salts with nearly degenerate d orbitals Fe's Mössbauer splittings were mostly 1.6 to 3 times too large."}, "notes": ["The gradients are for atoms at rest. Vzz is the tensor's principal value of largest size. A coupling is the size of eQVzz/h, for the isotope's tabulated quadrupole moment Q (Stone, IAEA, INDC(NDS)-0833, 2021). A site's number counts its element's sites in the structure's order.", "Spin–orbit coupling is left out, which can move the gradients at and beside In. In our tests it moved some heavy elements' by next to nothing, and Bi's in Bi₂Se₃ by over half.", "The gradients are those of the magnetic state, whose order, uneven filling of the orbitals or slight distortion can give a site a gradient or an asymmetry that the structure's symmetry forbids. Where it makes a site's atoms differ, the largest is given. An NQR line leaves out the hyperfine field of that order, which would split it.", "The remaining notes are on the crystal's structure and ground state.", "r²SCAN+U+rVV10 can choose the wrong magnetic order, or give one to a crystal that really has none."], "caution": "Some of these results are doubtful; see the notes after them.", "values": {"sites": {"In1": {"Vzz_1e21_V_per_m2": 3.84, "asymmetry": 0.8, "isotope": "115In", "quadrupole_coupling_size_MHz": 71.7, "highest_NQR_line_MHz": 11.3}, "In2": {"Vzz_1e21_V_per_m2": -12.3, "asymmetry": 0.3, "isotope": "115In", "quadrupole_coupling_size_MHz": 230, "highest_NQR_line_MHz": 38.0}, "Cr": {"Vzz_1e21_V_per_m2": -3.55, "asymmetry": 0.27, "isotope": "53Cr", "quadrupole_coupling_size_MHz": 12.9, "highest_NQR_line_MHz": 6.52}, "Cl1": {"Vzz_1e21_V_per_m2": 11.7, "asymmetry": 0.35, "Vzz_axis": "along b (towards a neighbouring Cr)", "isotope": "35Cl", "quadrupole_coupling_size_MHz": 23.0, "highest_NQR_line_MHz": 11.8}, "Cl2": {"Vzz_1e21_V_per_m2": 7.41, "asymmetry": 0.69, "Vzz_axis": "towards a neighbouring Cr", "isotope": "35Cl", "quadrupole_coupling_size_MHz": 14.6, "highest_NQR_line_MHz": 7.88}, "Cl3": {"Vzz_1e21_V_per_m2": -7.99, "asymmetry": 0.19, "Vzz_axis": "at 88° to its shortest bond (to Cr)", "isotope": "35Cl", "quadrupole_coupling_size_MHz": 15.8, "highest_NQR_line_MHz": 7.94}, "Cl4": {"Vzz_1e21_V_per_m2": 4.7, "asymmetry": 0.34, "Vzz_axis": "towards a neighbouring In", "isotope": "35Cl", "quadrupole_coupling_size_MHz": 9.29, "highest_NQR_line_MHz": 4.73}}}, "structure": {"cell": {"a": 19.324, "b": 4.951, "c": 6.829, "beta": 105.74}, "sites": [["In", "4i", 0.3131, 0, 0.7902], ["In", "4i", 0.4234, 0, 0.3712], ["Cr", "2a", 0, 0, 0], ["Cl", "2b", 0, 0.5, 0], ["Cl", "4i", 0.083, 0, 0.3299], ["Cl", "4i", 0.1014, 0, 0.857], ["Cl", "4i", 0.282, 0, 0.3405]], "relaxed_in": "r²SCAN+U+rVV10 (U = 1 eV on Cr)", "starting_structure": "a calculated one from the Alexandria database"}, "ground_state": {"method": "r²SCAN+U+rVV10", "program": "dft", "energy_above_hull_meV_per_atom": 49, "magnetic_order": "ferromagnetic", "kind_of_order_is_decided_in_this_method": false}, "notes_on_the_results": {"notes": ["By Löwdin's projections, Cl1's p orbital along the axis of Vzz holds 1.73 electrons, and the two across it 1.87 each on average; Cl2's p orbital along the axis of Vzz holds 1.75 electrons, and the two across it 1.86 each on average; Cl3's p orbital along the axis of Vzz holds 1.88 electrons, and the two across it 1.76 each on average. These counts move charge from anions to cations, so they compare only between sites with like neighbours, and to about 0.03 electron. In our tests an imbalance of under 0.2 electron followed the gradient poorly.", "At In1, In2 and Cr, a coarser mesh of k-points may change the gradient by up to a quarter, or by 0.04 × 10²¹ V/m² where it is small.", "Where the asymmetry is near 1, Vzz's sign and axis say little.", "The remaining notes are on the crystal's structure and ground state.", "The magnetic order is undecided, since the lowest states are too close to rank with confidence.", "The electrons with a U may settle in several states, and this is the lowest that a search found in this cell.", "The crystal comes out as a metal with its U, which suits insulators: a U favours moments, and an order of charges or orbitals that would open a gap can be missed."]}, "run_times": {"this_property": ["r²SCAN+U+rVV10 single point with electric field gradients, 2 runs (12 atoms, spin-polarised): 89 s (640 k-points) and 3.0 min (288 k-points) on 16 vCPUs (Intel Xeon).", "r²SCAN+U+rVV10 single point (12 atoms, 288 k-points, spin-polarised): 70 s on 16 vCPUs (Intel Xeon).", "Together these used 90 vCPU-minutes."]}}